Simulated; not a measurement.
{"formula": "La4Al6O15", "space_group": "C2/c", "property": "band gap under pressure", "method": {"name": "r²SCAN, from cells of slightly less and more volume with the shape and atoms relaxed, at 0 K", "program": "dft", "known_error": "In our tests of r²SCAN on nine mostly stiff crystals without moments, the gap's dE/d ln V was on average 1.0 eV from the measured one and its dE/dP 7 meV per GPa, though a soft crystal's error per GPa can be many times that."}, "notes": ["The remaining notes are on the crystal's structure and ground state.", "The gap in r²SCAN is typically 20 to 30% too narrow, by our tests."], "values": {"gap_slope_with_pressure_meV_per_GPa": 60.5, "gap_slope_with_log_volume_eV": -5.03, "least_direct_gap_slope_with_log_volume_eV": -4.24, "hydrostatic_bulk_modulus_GPa": 83.2}, "structure": {"cell": {"a": 12.885, "b": 4.998, "c": 21.027, "beta": 93.51}, "sites": [["La", "8f", 0.1362, 0.2056, 0.3004], ["La", "8f", 0.1449, 0.2232, 0.1024], ["Al", "8f", 0.0789, 0.2603, 0.6948], ["Al", "8f", 0.0842, 0.2903, 0.9143], ["Al", "8f", 0.1626, 0.1845, 0.4748], ["O", "4e", 0, 0.8869, 0.25], ["O", "8f", 0.0313, 0.1568, 0.6192], ["O", "8f", 0.0726, 0.3928, 0.1977], ["O", "8f", 0.0792, 0.3591, 0.4206], ["O", "8f", 0.1182, 0.1404, 0.9879], ["O", "8f", 0.1792, 0.2029, 0.8614], ["O", "8f", 0.1989, 0.1041, 0.7071], ["O", "8f", 0.2065, 0.3128, 0.551]], "relaxed_in": "r²SCAN", "starting_structure": "a calculated one from the Materials Project"}, "ground_state": {"method": "r²SCAN", "program": "dft", "energy_above_hull_meV_per_atom": 113, "band_gap_eV": 5.09, "magnetic_order": "none"}, "notes_on_the_results": {"notes": ["With 2% less and more volume (steps of 0.02 in ln V), and the shape and atoms relaxed, the pressure changes by +1.58 and −1.75 GPa, which is a bulk modulus of 83.2 GPa. Each 1% of volume changes a by 0.15%, b by 0.34% and c by 0.48%, and the angles too.", "The r²SCAN gap changes by +99 meV when squeezed and by −103 meV when stretched, so dE/d ln V is −5.03 eV and dE/dP is 60.5 meV per GPa.", "The least direct gap changes by +86 meV when squeezed and by −83 meV when stretched, so its dE/d ln V is −4.24 eV and its dE/dP is 50.9 meV per GPa.", "The remaining notes are on the crystal's structure and ground state.", "The crystal's relaxation began in space group C2 with 50 atoms in the primitive cell, and ended within 0.03 Å of the higher symmetry of space group C2/c."]}, "run_times": {"this_property": ["r²SCAN relaxation in a fixed cell, 9 runs (50 atoms, 80 k-points): from 47 s (1 step) to 3.4 min (6 steps) on 16 vCPUs, summing to 17 min.", "r²SCAN single point with band energies, 3 runs (50 atoms, 15 k-points, bands at 23 k-points): 15 to 30 s each on 16 vCPUs (Intel Xeon), summing to 64 s.", "Together these used 4.9 vCPU-hours."]}}